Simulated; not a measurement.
{"formula": "EuTiO3", "space_group": "Pm-3m", "property": "the elastic constants, and the bulk, shear and Young's moduli", "method": {"name": "small strains, starting from the crystal as relaxed in optB86b-vdW", "program": "VASP 6.6.1", "run_in": "optB86b-vdW", "as_run": ["VASP strained the relaxed crystal, in optB86b-vdW."], "in_general": "The cell is strained slightly along each independent direction, its atoms are relaxed, and the elastic constants are read from the stresses, in the ground state's own method and magnetic order. The moduli are Hill's means for a dense polycrystal at 0 K. They say how a perfect crystal gives at first, and nothing of when it yields or breaks. Our DFT code, VASP or ABINIT gives the forces and stresses, and our own scripts fit the constants to them. Outside our DFT code they also relax the atoms, and they correct VASP's stress for its cutoff.", "caveats": ["The ground state's runs didn't search the filling of the open d or f shell, so a state of lower energy, perhaps with a gap, may have been missed."]}, "notes": ["VASP strained the relaxed crystal, in optB86b-vdW."], "values": {"bulk_modulus_in_GPa": 189, "shear_modulus_in_GPa": 107, "Young's_modulus_in_GPa": 269}, "structure": {"cell": {"a": 3.899}, "sites": [["Eu", "1a", 0, 0, 0], ["Ti", "1b", 0.5, 0.5, 0.5], ["O", "3c", 0, 0.5, 0.5]], "relaxed_in": "optB86b-vdW", "starting_structure": "a measured one from the Crystallography Open Database"}, "notes_on_the_results": {"notes": ["Elastic constants in GPa (atoms relaxed under strains of about 2%): C₁₁ = 354, C₁₂ = 106, C₄₄ = 96.1.", "A polycrystal, by Hill's mean: bulk modulus 189 GPa, shear modulus 107 GPa, Young's modulus 269 GPa, Poisson's ratio 0.26."]}, "run_times": {"this_calculation": ["The learned potential PET-OMat, finite-difference Hessian to precondition DFT's relaxation, 3 runs (10 atoms): 1 to 2 s each on 4 vCPUs (Intel Xeon), summing to 4 s.", "VASP, optB86b-vdW relaxation in a fixed cell for the elastic constants, 3 runs (10 atoms, 11×11×11 k-mesh, spin-polarised, 1 step): 4.2 to 16 min each on 16 vCPUs (AMD EPYC), summing to 33 min.", "Together these used 8.7 vCPU-hours."]}}